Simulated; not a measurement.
{"formula": "Fe2AsP3", "space_group": "Pm", "property": "band gap under pressure", "method": {"name": "r²SCAN, from cells of slightly less and more volume with the shape and atoms relaxed, at 0 K", "program": "dft", "known_error": "In our tests of r²SCAN on nine mostly stiff crystals without moments, the gap's dE/d ln V was on average 1.0 eV from the measured one and its dE/dP 7 meV per GPa, though a soft crystal's error per GPa can be many times that."}, "notes": ["The remaining notes are on the crystal's structure and ground state.", "r²SCAN puts the magnetic metals Cr, Fe and Co too low in energy beside many of their compounds, so one that has been made can seem unstable, most of all where that element is among its competing phases."], "caution": "Some of these results are doubtful; see the notes after them.", "values": {"gap_slope_with_pressure_meV_per_GPa": 4.4, "gap_slope_with_log_volume_eV": -0.77, "least_direct_gap_slope_with_log_volume_eV": -1.38, "hydrostatic_bulk_modulus_GPa": 174}, "structure": {"cell": {"a": 5.01, "b": 2.759, "c": 5.72, "beta": 90.67}, "sites": [["Fe", "1a", 0, 0, 0], ["Fe", "1b", 0.4839, 0.5, 0.5139], ["As", "1a", 0.8254, 0, 0.3768], ["P", "1a", 0.1757, 0, 0.6466], ["P", "1b", 0.3236, 0.5, 0.1382], ["P", "1b", 0.6671, 0.5, 0.8777]], "relaxed_in": "r²SCAN", "starting_structure": "a calculated one from the Open Quantum Materials Database"}, "ground_state": {"method": "r²SCAN", "program": "dft", "energy_above_hull_meV_per_atom": 29, "band_gap_eV": 0.52, "magnetic_order": "none"}, "notes_on_the_results": {"notes": ["With 2% less and more volume (steps of 0.02 in ln V), and the shape and atoms relaxed, the pressure changes by +3.64 and −3.33 GPa, which is a bulk modulus of 174 GPa. Each 1% of volume changes a by 0.23%, b by 0.45% and c by 0.32%, and the angles too.", "The r²SCAN gap changes by +15 meV when squeezed and by −16 meV when stretched, so dE/d ln V is −0.77 eV and dE/dP is 4.4 meV per GPa.", "The least direct gap changes by +28 meV when squeezed and by −28 meV when stretched, so its dE/d ln V is −1.38 eV and its dE/dP is 7.9 meV per GPa.", "A slope of under 1 eV in the volume is within the method's error, so even its sign is unsure.", "The remaining notes are on the crystal's structure and ground state.", "At its size, the gap in r²SCAN is typically 20 to 40% too narrow, by our tests, and can be under half the real one."]}, "run_times": {"this_property": ["r²SCAN relaxation in a fixed cell, 7 runs (6 atoms, 480 k-points): from 4 s (1 step) to 20 s (5 steps) on 16 vCPUs, summing to 68 s.", "r²SCAN single point with band energies, 3 runs (6 atoms): from 12 s (270 k-points, bands at 99 k-points) to 13 s (300 k-points, bands at 112 k-points) on 4 vCPUs (Intel Xeon), summing to 37 s.", "Together these used 21 vCPU-minutes."]}}